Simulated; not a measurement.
{"formula": "Y6Rh2AsTe3", "space_group": "C2/m", "property": "relaxed structure and formation energy", "method": {"name": "r²SCAN+rVV10", "program": "dft"}, "notes": ["A learned potential took the relaxation's first steps, and DFT finished it. No distortion of lower symmetry was looked for, except any that an order of spins or orbitals brings, so the crystal may be unstable against one.", "The values with spin–orbit coupling rest on a further run, with no atom moved. All the others leave it out.", "The hull is built from a list of measured and predicted phases of these elements, in the same method. Most of those were relaxed by a learned potential and then loosely by DFT, which in a few left the potential's cell as it was.", "In our tests the cohesive energies of 22 transition metals missed by 0.4 eV per atom on average, and a compound carries its elements' errors in proportion.", "The states at the Fermi level are averaged over about 0.1 eV.", "A label such as Y1 counts that element's sites, in the structure's order.", "The formation energy is relative to hcp Y (ferromagnetic in r²SCAN+rVV10, unlike the real metal; the moments lower that metal by about 40 meV per Y atom), fcc Rh, grey As and trigonal Te.", "Our list of phases has no other structure of this formula, so none was compared."], "structure": {"cell": {"a": 7.178, "b": 12.449, "c": 7.513, "beta": 108.86}, "sites": [["Y", "4i", 0.2716, 0, 0.7894], ["Y", "8j", 0.2406, 0.1713, 0.212], ["Rh", "4g", 0, 0.3329, 0], ["As", "2a", 0, 0, 0], ["Te", "2d", 0, 0.5, 0.5], ["Te", "4h", 0, 0.1635, 0.5]], "relaxed_in": "r²SCAN+rVV10", "before_relaxation": {"source": "a calculated one from the Alexandria database", "space_group": "C2/m", "cell": {"a": 7.234, "b": 12.541, "c": 7.569, "beta": 108.81}, "sites": [["Y", "4i", 0.2706, 0, 0.7884], ["Y", "8j", 0.2408, 0.1712, 0.2125], ["Rh", "4g", 0, 0.333, 0], ["As", "2a", 0, 0, 0], ["Te", "2d", 0, 0.5, 0.5], ["Te", "4h", 0, 0.1636, 0.5]]}}, "values": {"formation_energy_eV_per_atom": -1.332, "energy_above_hull_meV_per_atom": 89, "cohesive_energy_eV_per_atom": 5.35, "band_gap_eV": 0.0, "states_at_fermi_level_per_eV_per_atom": 0.56, "unenhanced_sommerfeld_coefficient_mJ_per_K2_per_mol_of_atoms": 1.32, "density_g_per_cm3": 6.26, "volume_Å3_per_atom": 26.47, "magnetic_order": "none", "formation_energy_with_spin_orbit_eV_per_atom": -1.326, "band_gap_with_spin_orbit_eV": 0.0, "states_at_fermi_level_with_spin_orbit_per_eV_per_atom": 0.56, "dimensions_of_bonding": 3, "is_polar": false, "nearest_neighbours_Å": {"Y–Rh": 2.79, "Y–As": 2.88, "Y–Te": 3.12}, "neighbours": {"Y1": "2 Rh at 2.80 Å, 1 As at 2.88 Å and 3 Te (1 at 3.12 and 2 at 3.15 Å)", "Y2": "2 Rh at 2.79 and 2.82 Å, 1 As at 2.88 Å and 3 Te (1 at 3.13 and 2 at 3.18 Å)", "Rh": "6 Y (2 at 2.79, 2 at 2.80 and 2 at 2.82 Å) [octahedron, angles 84 to 94°]", "As": "6 Y at 2.88 Å [AsY₆ octahedron, angles 84 to 96°]", "Te1": "6 Y (2 at 3.12 and 4 at 3.18 Å) [TeY₆ octahedron, angles 81 to 99°]", "Te2": "6 Y (2 at 3.13, 2 at 3.15 and 2 at 3.18 Å) [TeY₆ octahedron, angles 81 to 100°]"}, "shortest_distances_of_other_pairs_Å": {"Y–Y": 3.75}, "lowest_mixture_of_other_formulas": [{"formula": "Y6RhTe5", "space_group": "C2/m", "share_of_atoms": 0.4, "formation_energy_eV_per_atom": -1.486, "structure_is_by_analogy": true}, {"formula": "Y2AsTe", "space_group": "P6_3/mmc", "share_of_atoms": 0.333, "formation_energy_eV_per_atom": -1.787, "structure_is_by_analogy": true}, {"formula": "YRh", "space_group": "Pm-3m", "share_of_atoms": 0.267, "formation_energy_eV_per_atom": -0.863, "structure_is_from": "the Materials Project"}], "energy_above_that_mixture_meV_per_atom": 89}, "notes_on_the_results": {"notes": ["Through its 1 As and 3 Te, each Y shares edges with 5 Y, and corners with 10 Y (Y–As/Te–Y 81 to 180°). That count leaves out Rh.", "No lower state came from starting with parallel or opposed spins."], "on_the_method": {"known_error": "On compounds with a large volume per atom in our tests, it missed measured formation enthalpies by 0.06 eV per atom and volumes by 1.7% on average. Its competing phases and elements may have used any of our builds. Put on one zero, their energies agreed within 0.13 meV per atom in nine of ten, but about one magnetic run in fifty ended in another state."}}, "run_times": {"relaxation_and_ground_state": ["The learned potential PET-MAD, first guess at the structure, which DFT may not use (12 atoms): 18 s on 4 vCPUs (AMD EPYC).", "r²SCAN+rVV10 single point (12 atoms, 30 k-points, spin-polarised): 37 s on 4 vCPUs (Intel Xeon).", "r²SCAN+rVV10 single point, 12 runs: from 5 s (12 atoms, 108 k-points, light settings) to 29 s (12 atoms, 108 k-points, spin-polarised, light settings) on 16 vCPUs, summing to 3.2 min.", "r²SCAN+rVV10 relaxation (12 atoms, 5×5×5 k-mesh, 5 steps): 9 s on 16 vCPUs (AMD EPYC).", "r²SCAN+rVV10 single point with band energies (12 atoms, 160 k-points, bands at 241 k-points): 18 s on 16 vCPUs (AMD EPYC).", "r²SCAN+rVV10 single point with density of states (12 atoms, 4×4×4 k-mesh, 8×8×8 k-mesh for the density of states): 11 s on 16 vCPUs (AMD EPYC).", "r²SCAN+rVV10+SOC single point with density of states (12 atoms, 4×4×4 k-mesh, 8×8×8 k-mesh for the density of states): 37 s on 16 vCPUs (AMD EPYC).", "Together these used 75 vCPU-minutes."]}}